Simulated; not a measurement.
{"case": "Cl as an interstitial at the interface of SiO₂ on Si₀.₇₅Ge₀.₂₅(001)", "method": "The results below are calculated by density functional theory, and not measured. Each follows the name of its functional. The learned potential PET-MAD relaxed 378 starting structures. From its lowest, the roomiest holes and displacements of the best, r²SCAN in our DFT code (PAW, 500 eV, Gaussian smearing of 0.1 eV) relaxed 44 to 0.02 eV/Å on a shifted 3×3 k-mesh, and gave the listed sites' values on 5×5. The slab has a dipole correction. Its two ends are held, at the distance that PET-MAD's relaxation or else the clean cell gave, unless r²SCAN's stress across it was over 0.3 GPa and so reset that. HSE06, also in our DFT code, ran on the whole cell at r²SCAN's structures. Its value is its difference from r²SCAN on 3×3, added to r²SCAN's. Taking that on 2×2 instead moves the energies and shifts that are given by up to 0.02 eV. For the lower density, only each region's lowest site, and any undistorted rival of a distorted one, were relaxed again by r²SCAN in a wider cell, with spin where they had it and values on 3×3. The meshes leave a change of under about 0.03 eV between the densities unresolved. A site has spin only where a moment is given. Nothing has spin–orbit coupling.", "check_against_measurements": "This method failed its check against measurements: at Si/SiO₂, r²SCAN missed six segregation energies from silicon's interior by 0.46 eV (root mean square), binding all five donors and acceptors 0.4 to 0.5 eV too weakly, and HSE06 did no better. Four energies that involve the oxide's interior put the dopant 2.5 to 4.6 eV too high there, and five potential steps missed measured changes in the band offset, mostly at unknown densities of dopant, by 1.06 eV, against 0.64 eV for guessing no change. No measurement tested the offsets themselves, which site is lowest, or any interface but SiO₂ on Si and on SiC.", "numerical_checks": "In 13 cases at insulators, r²SCAN single points in VASP came within 0.06 eV of our DFT code's for one segregation energy each and any shift, and a finer k-mesh moved those by up to 0.03 eV. A longer search found one lower site for that energy, of N by 0.18 eV, and a form of Se in Si that only a dense sheet can take.", "limits": "This is one ordered interface at 0 K, with one dopant atom in each cell. It has no steps, dislocations, vacancies, clusters or second phases, which can dominate a real sample, and nothing tests whether so much of the dopant would dissolve.", "interface": "Calculated figures here are r²SCAN's, unless another method is named. The slab has 29 Å of Si₀.₇₅Ge₀.₂₅(001), at r²SCAN's lattice constant (a = 5.495 Å), under 17 Å of SiO₂. The Si₀.₇₅Ge₀.₂₅ is an ordered stand-in for the random alloy, in which every atom has one Ge and three Si neighbours. Its planes come in pairs, alternately of pure Si and half Ge, and it ends in one plane of pure Si, so no Ge bonds to O. The oxide is one small network of SiO₄ tetrahedra, of about 2.2 g/cm³ on average, which stands in for the glass but repeats with the cell. The middle of its widest cage is about 3.0 Å from the nearest atom. No bond dangles, and hydrogen closes both outer faces. The cell has four Si atoms that bond both to O and to the semiconductor, with which they are counted. They lie in one plane, and each has two O neighbours. Two O atoms each bridge two of them. It is from 144 networks that were annealed by switching bonds under a model of springs. Of the denser ones, the learned potential PET-MAD picked and annealed four of low energy, and r²SCAN's energies chose among those. A real interface has many local structures, and this is only one. It was relaxed in r²SCAN with its top free, and its outer atoms at both ends are held from then on. Two dozen coolings of 3 ps with PET-MAD, which began at 700 to 1900 K, all returned to it.", "definitions": "The segregation energy is that of the cell with Cl on the lowest site found at the interface, less that with it on the lowest found in one side's interior, both as an interstitial. It is negative where the dopant prefers the interface, which reaches from about 3.9 Å under the boundary to 2.7 Å over it. The boundary is the height at which Si₀.₇₅Ge₀.₂₅, below, meets SiO₂. The energies in sites count from that lowest site at the interface. Every cell is neutral and has one dopant, so in an interior too the dopants form a sheet. Its carriers can pass to the other side, 1 to 2 nm away, so that reference isn't a bulk crystal's at a set Fermi level. The shift, or potential step, is the rise that the dopant gives to the bands of SiO₂ against those of Si₀.₇₅Ge₀.₂₅, from the electrostatic potential at each side's deep atoms. Cl was also tried in place of Ge, O or Si, with DFT only where the potential put that near the lowest. Sites that replace different atoms are compared at the chemical potentials that the crystals Si, Ge and SiO₂ set, which is the oxygen-poor limit, with silica or germania in the quartz form.", "warnings": ["Some of these results are doubtful; see the notes after them."], "dopant_density_in_1e14_per_cm2": 1.66, "segregation_energy_eV": {"from the interior of Si₀.₇₅Ge₀.₂₅": {"r2SCAN": -2.16, "HSE06": -1.92}, "from the interior of SiO₂": {"r2SCAN": null, "HSE06": null}}, "potential_step_eV": {"r2SCAN": 0.32, "HSE06": 0.28}, "lowest_site_at_the_interface": {"relaxed_in": "r2SCAN", "place": "the interface", "sort": "as an interstitial", "height_over_the_boundary_A": 1.1, "neighbours": "1 Si at 2.07 Å", "largest_move_of_another_atom_A": 0.7}, "partition_energy_eV": {"inside SiO₂ less inside Si₀.₇₅Ge₀.₂₅": {"r2SCAN": null, "HSE06": null}}, "at_a_lower_density_in_r2SCAN": {"dopant_density_in_1e14_per_cm2": 0.83, "segregation_energy_eV": {"from the interior of Si₀.₇₅Ge₀.₂₅": -1.95, "from the interior of SiO₂": null}, "potential_step_eV": 0.26, "neighbours_at_the_interface": "1 Si at 2.11 Å"}, "over_all_sorts_of_site_in_r2SCAN": {"lowest_sort": {"at the interface": "in place of O", "inside Si₀.₇₅Ge₀.₂₅": "as an interstitial"}, "segregation_energy_eV": {"from the interior of Si₀.₇₅Ge₀.₂₅": -2.42}, "potential_step_eV": 0.07}, "sites": [{"relaxed_in": "r2SCAN", "place": "the interior of Si₀.₇₅Ge₀.₂₅", "sort": "as an interstitial", "height_over_the_boundary_A": -12.9, "neighbours": "2 Si at 2.17 to 2.19 Å", "largest_move_of_another_atom_A": 0.7, "counts_as_the_interface": false, "energy_eV": {"r2SCAN": 2.16, "HSE06": 1.92}}, {"relaxed_in": "r2SCAN", "place": "the interior of Si₀.₇₅Ge₀.₂₅", "sort": "as an interstitial", "height_over_the_boundary_A": -10.0, "neighbours": "2 Si at 2.17 to 2.19 Å", "largest_move_of_another_atom_A": 0.8, "counts_as_the_interface": false, "energy_eV": {"r2SCAN": 2.18}, "raises_the_upper_ends_levels_against_the_lowers_by_eV": {"r2SCAN": -0.13}}, {"relaxed_in": "r2SCAN", "place": "the interface", "sort": "as an interstitial", "height_over_the_boundary_A": 0.0, "neighbours": "1 Si at 2.08 Å", "largest_move_of_another_atom_A": 0.8, "moment_muB": {"r2SCAN": 1.0}, "counts_as_the_interface": true, "energy_eV": {"r2SCAN": 0.03, "HSE06": -0.11}, "potential_step_eV": {"r2SCAN": -0.02, "HSE06": -0.02}}, {"relaxed_in": "r2SCAN", "place": "the interface", "sort": "as an interstitial", "height_over_the_boundary_A": 0.1, "neighbours": "1 Si at 2.10 Å", "largest_move_of_another_atom_A": 0.9, "moment_muB": {"r2SCAN": 1.0}, "counts_as_the_interface": true, "energy_eV": {"r2SCAN": 0.23}, "potential_step_eV": {"r2SCAN": 0.09}}, {"relaxed_in": "r2SCAN", "place": "the interface", "sort": "in place of O", "height_over_the_boundary_A": 0.2, "neighbours": "1 Si at 2.11 Å", "replaces_atom": 123, "largest_move_of_another_atom_A": 1.1, "moment_muB": {"r2SCAN": 1.0}, "counts_as_the_interface": true, "energy_eV": {"r2SCAN": -0.26, "HSE06": -0.4}, "potential_step_eV": {"r2SCAN": 0.07, "HSE06": 0.07}}, {"relaxed_in": "r2SCAN", "place": "the interface", "sort": "as an interstitial", "height_over_the_boundary_A": 1.0, "neighbours": "1 Si at 2.08 Å", "largest_move_of_another_atom_A": 0.7, "counts_as_the_interface": true, "energy_eV": {"r2SCAN": 0.09}, "potential_step_eV": {"r2SCAN": 0.32}}, {"relaxed_in": "r2SCAN", "place": "the interface", "sort": "as an interstitial", "height_over_the_boundary_A": 1.1, "neighbours": "1 Si at 2.07 Å", "largest_move_of_another_atom_A": 0.7, "counts_as_the_interface": true, "energy_eV": {"r2SCAN": 0.0, "HSE06": 0.0}, "potential_step_eV": {"r2SCAN": 0.32, "HSE06": 0.28}}, {"relaxed_in": "r2SCAN", "place": "the interface", "sort": "in place of O", "height_over_the_boundary_A": 1.7, "neighbours": "1 Si at 2.03 Å", "replaces_atom": 142, "moved_off_that_site_A": 1.3, "largest_move_of_another_atom_A": 0.8, "moment_muB": {"r2SCAN": 1.0}, "counts_as_the_interface": true, "energy_eV": {"r2SCAN": -0.24}, "potential_step_eV": {"r2SCAN": -0.26}}, {"relaxed_in": "r2SCAN", "place": "the interior of SiO₂", "sort": "as an interstitial", "height_over_the_boundary_A": 8.1, "neighbours": "3 Si at 3.35 to 3.61 Å", "moment_muB": {"r2SCAN": 0.8}, "counts_as_the_interface": false, "energy_eV": {"r2SCAN": 0.78}, "raises_the_upper_ends_levels_against_the_lowers_by_eV": {"r2SCAN": 1.68}}, {"relaxed_in": "r2SCAN", "place": "the interior of SiO₂", "sort": "in place of O", "height_over_the_boundary_A": 8.7, "neighbours": "1 Si at 2.04 Å", "replaces_atom": 130, "moved_off_that_site_A": 1.3, "moment_muB": {"r2SCAN": 1.0}, "counts_as_the_interface": false, "energy_eV": {"r2SCAN": 0.25}, "raises_the_upper_ends_levels_against_the_lowers_by_eV": {"r2SCAN": 0.29}}, {"relaxed_in": "r2SCAN", "place": "the interior of SiO₂", "sort": "in place of O", "height_over_the_boundary_A": 9.1, "neighbours": "1 Si at 2.03 Å", "replaces_atom": 146, "moved_off_that_site_A": 1.2, "moment_muB": {"r2SCAN": 1.0}, "counts_as_the_interface": false, "energy_eV": {"r2SCAN": 0.35}, "raises_the_upper_ends_levels_against_the_lowers_by_eV": {"r2SCAN": -0.32}}], "change_in_an_electrons_potential_energy": {"about": "In r²SCAN, with the dopant on that lowest site: the median over the other atoms in slices of 4 Å, against the deep atoms of Si₀.₇₅Ge₀.₂₅.", "height_over_the_boundary_A": [-29, -27, -22, -18, -14, -10, -6, -2, 2, 6, 10, 14, 17], "eV": [0.0, 0.0, 0.0, 0.0, 0.0, 0.02, 0.05, 0.12, 0.27, 0.3, 0.32, 0.32, 0.32]}, "why_null": ["For r²SCAN's segregation energy from SiO₂, HSE06's segregation energy from SiO₂, r²SCAN's partition energy, HSE06's partition energy and the lower density's energy from SiO₂: inside SiO₂ the dopant trades charge with Si₀.₇₅Ge₀.₂₅, so that its energy there is largely that of charging the slab, and depends on its depth."], "structures": {"about": "Cartesian positions in Å, both relaxed in r²SCAN. The doped one has the lowest site at the interface, and began from PET-MAD's relaxed structure. Atoms count from 1.", "cell": [[7.7711, 0.0, 0.0], [0.0, 7.7711, 0.0], [0.0, 0.0, 60.6034]], "boundary_z": 36.75, "held_atoms": [81, 82, 83, 84, 85, 86, 87, 88, 89, 90, 91, 92, 93, 94, 95, 96, 97, 98, 105, 108, 119, 120, 121, 122, 143, 144, 148, 149, 162], "clean": ["Si 6.078 1.898 36.127", "Si 5.504 5.897 36.236", "Si 1.533 2.021 36.239", "Si 2.359 5.740 36.272", "Ge 5.836 3.930 34.938", "Si 5.748 7.756 34.843", "Ge 1.997 7.765 35.046", "Si 1.937 3.900 34.893", "Ge 3.876 3.869 33.500", "Si 3.837 0.013 33.499", "Ge 0.017 7.734 33.572", "Si 0.004 3.924 33.527", "Si 3.872 1.922 32.124", "Si 3.852 5.846 32.146", "Si 0.005 1.953 32.203", "Si 7.770 5.821 32.138", "Si 5.842 1.911 30.825", "Si 5.811 5.859 30.816", "Si 1.918 1.970 30.807", "Si 1.929 5.806 30.785", "Ge 5.847 3.883 29.454", "Si 5.804 0.002 29.433", "Ge 1.953 0.007 29.431", "Si 1.906 3.882 29.422", "Ge 3.862 3.880 28.041", "Si 3.898 0.006 28.034", "Ge 7.741 7.770 28.027", "Si 0.003 3.886 28.028", "Si 3.880 1.925 26.657", "Si 3.880 5.846 26.668", "Si 7.759 1.962 26.656", "Si 7.761 5.809 26.655", "Si 5.819 1.923 25.308", "Si 5.818 5.848 25.312", "Si 1.935 1.964 25.314", "Si 1.938 5.807 25.317", "Ge 5.842 3.887 23.938", "Si 5.800 -0.001 23.937", "Ge 1.959 -0.001 23.943", "Si 1.917 3.886 23.939", "Ge 3.857 3.885 22.535", "Si 3.897 0.000 22.536", "Ge 7.744 7.770 22.538", "Si 0.013 3.886 22.538", "Si 3.879 1.923 21.163", "Si 3.879 5.848 21.163", "Si 7.766 1.962 21.165", "Si 7.766 5.809 21.164", "Si 5.823 1.923 19.818", "Si 5.823 5.847 19.818", "Si 1.937 1.962 19.817", "Si 1.937 5.809 19.816", "Ge 5.845 3.885 18.445", "Si 5.805 0.000 18.445", "Ge 1.959 0.000 18.444", "Si 1.919 3.885 18.444", "Ge 3.860 3.885 17.041", "Si 3.902 0.000 17.043", "Ge 7.745 0.000 17.041", "Si 0.016 3.885 17.043", "Si 3.882 1.923 15.669", "Si 3.882 5.848 15.670", "Si 7.768 1.963 15.669", "Si 7.768 5.808 15.669", "Si 5.825 1.925 14.323", "Si 5.825 5.846 14.323", "Si 1.940 1.960 14.323", "Si 1.940 5.811 14.323", "Ge 5.845 3.886 12.947", "Si 5.808 0.000 12.954", "Ge 1.960 0.000 12.947", "Si 1.923 3.885 12.955", "Ge 3.858 3.886 11.545", "Si 3.908 0.000 11.554", "Ge 7.743 0.000 11.545", "Si 0.022 3.886 11.554", "Si 3.885 1.919 10.178", "Si 3.885 5.852 10.178", "Si 7.771 1.967 10.179", "Si 7.771 5.805 10.179", "Si 5.828 1.943 8.837", "Si 5.828 5.828 8.837", "Si 1.943 1.943 8.837", "Si 1.943 5.828 8.837", "Ge 5.828 3.886 7.463", "Si 5.828 0.000 7.463", "Ge 1.943 0.000 7.463", "Si 1.943 3.886 7.463", "H 4.639 3.886 6.500", "H 7.017 3.886 6.500", "H 6.982 0.000 6.528", "H 4.674 0.000 6.528", "H 3.132 0.000 6.500", "H 0.754 0.000 6.500", "H 0.789 3.886 6.528", "H 3.097 3.886 6.528", "Si 1.679 1.050 52.481", "Si 4.828 1.709 52.430", "Si 5.708 2.618 49.634", "Si 2.192 5.309 46.961", "Si 3.246 2.500 47.759", "Si 3.583 0.050 45.852", "Si 0.408 5.369 44.372", "Si 7.330 2.585 43.674", "Si 5.673 6.697 53.103", "Si 6.471 5.452 39.114", "Si 0.848 1.687 49.644", "Si 0.660 5.864 52.518", "Si 1.592 6.128 39.198", "Si 4.865 2.544 41.708", "Si 6.780 0.115 45.520", "Si 2.473 6.893 43.010", "Si 6.314 5.527 50.450", "Si 2.009 1.757 41.981", "Si 6.105 2.251 39.030", "Si 1.358 1.457 39.128", "Si 4.096 5.524 40.944", "Si 0.080 6.860 48.335", "H 1.034 1.482 53.723", "H 5.145 3.003 53.045", "H 1.519 4.835 53.103", "H 4.683 6.057 53.972", "O 3.940 5.775 36.702", "O 4.717 2.308 48.401", "O 1.003 2.541 42.951", "O 2.837 7.581 44.433", "O 5.131 1.861 40.260", "O 1.892 7.709 39.144", "O 7.511 1.467 39.168", "O 3.085 1.431 46.548", "O 4.602 4.114 41.515", "O 1.657 0.186 42.106", "O 6.360 3.845 39.051", "O 3.552 1.943 42.427", "O 3.183 6.577 46.803", "O 2.723 5.399 40.089", "O 7.180 4.125 44.143", "O 6.387 6.038 37.602", "O 1.572 5.553 37.682", "O 1.473 5.628 43.175", "O 5.177 0.104 45.642", "O 5.400 1.847 37.623", "O 7.171 6.200 53.504", "O 1.528 7.214 52.289", "O 1.319 5.033 45.647", "O 7.261 1.541 44.912", "O 7.687 1.903 36.373", "O 5.601 0.539 53.247", "O 3.244 1.429 52.516", "O 1.869 2.241 40.446", "O 3.824 6.472 42.227", "O 2.107 2.334 48.888", "O 0.114 5.846 39.786", "O 5.560 4.151 50.108", "O 0.990 1.846 51.244", "O 6.501 6.344 49.065", "O 0.839 0.116 49.308", "O 1.996 2.160 37.808", "O 0.016 5.309 51.121", "O 6.138 2.252 42.645", "O 7.269 6.691 44.551", "O 5.406 6.317 51.535", "O 7.231 2.360 49.160", "O 7.463 7.628 46.965", "O 3.104 4.016 47.231", "O 1.102 5.622 48.117", "O 5.280 6.094 40.001", "O 5.322 1.673 50.885"], "doped": ["Si 6.166 2.171 36.050", "Si 5.318 6.365 36.694", "Si 1.613 2.024 36.195", "Si 2.425 5.652 36.201", "Ge 5.941 4.099 34.717", "Si 5.842 7.816 34.890", "Ge 2.092 7.736 35.039", "Si 1.990 3.863 34.779", "Ge 3.941 3.888 33.400", "Si 3.939 0.012 33.502", "Ge 0.097 7.710 33.573", "Si 0.106 3.905 33.368", "Si 3.955 1.900 32.073", "Si 3.921 5.876 32.078", "Si 0.078 1.893 32.124", "Si 7.860 5.840 32.053", "Si 5.911 1.893 30.757", "Si 5.884 5.869 30.752", "Si 2.002 1.945 30.741", "Si 2.010 5.843 30.701", "Ge 5.914 3.880 29.400", "Si 5.869 -0.003 29.350", "Ge 2.027 0.015 29.326", "Si 1.977 3.882 29.375", "Ge 3.928 3.878 27.982", "Si 3.971 0.007 27.942", "Ge 7.803 7.775 27.943", "Si 0.071 3.886 27.973", "Si 3.942 1.933 26.580", "Si 3.940 5.838 26.593", "Si 7.817 1.971 26.583", "Si 7.821 5.803 26.587", "Si 5.878 1.931 25.230", "Si 5.877 5.844 25.239", "Si 1.992 1.968 25.241", "Si 1.995 5.804 25.243", "Ge 5.893 3.889 23.857", "Si 5.852 0.000 23.866", "Ge 2.008 0.000 23.873", "Si 1.967 3.886 23.861", "Ge 3.905 3.887 22.456", "Si 3.945 0.000 22.464", "Ge 7.793 7.770 22.464", "Si 0.063 3.888 22.457", "Si 3.921 1.922 21.086", "Si 3.920 5.850 21.085", "Si 7.807 1.961 21.087", "Si 7.808 5.811 21.084", "Si 5.862 1.923 19.739", "Si 5.862 5.849 19.738", "Si 1.976 1.962 19.738", "Si 1.976 5.811 19.736", "Ge 5.877 3.886 18.365", "Si 5.837 0.001 18.363", "Ge 1.991 0.001 18.361", "Si 1.951 3.886 18.364", "Ge 3.890 3.886 16.959", "Si 3.931 0.001 16.960", "Ge 7.775 0.001 16.957", "Si 0.045 3.886 16.961", "Si 3.905 1.923 15.585", "Si 3.905 5.848 15.585", "Si 7.791 1.964 15.585", "Si 7.791 5.808 15.585", "Si 5.846 1.926 14.237", "Si 5.846 5.846 14.237", "Si 1.960 1.961 14.238", "Si 1.960 5.811 14.238", "Ge 5.859 3.886 12.859", "Si 5.822 0.000 12.867", "Ge 1.973 0.000 12.860", "Si 1.936 3.886 12.867", "Ge 3.869 3.886 11.456", "Si 3.919 0.000 11.465", "Ge 7.755 0.000 11.456", "Si 0.033 3.886 11.465", "Si 3.888 1.919 10.088", "Si 3.888 5.852 10.088", "Si 7.773 1.967 10.088", "Si 7.773 5.805 10.088", "Si 5.828 1.943 8.744", "Si 5.828 5.828 8.744", "Si 1.943 1.943 8.744", "Si 1.943 5.828 8.744", "Ge 5.828 3.886 7.370", "Si 5.828 0.000 7.370", "Ge 1.943 0.000 7.370", "Si 1.943 3.886 7.370", "H 4.639 3.886 6.408", "H 7.017 3.886 6.408", "H 6.982 0.000 6.436", "H 4.674 0.000 6.436", "H 3.132 0.000 6.408", "H 0.754 0.000 6.408", "H 0.789 3.886 6.436", "H 3.097 3.886 6.436", "Si 1.679 1.050 52.481", "Si 4.828 1.709 52.430", "Si 5.701 2.620 49.631", "Si 2.146 5.287 46.935", "Si 3.232 2.498 47.760", "Si 3.537 0.043 45.838", "Si 0.367 5.344 44.347", "Si 7.301 2.556 43.635", "Si 5.673 6.697 53.103", "Si 6.634 5.418 39.302", "Si 0.840 1.682 49.639", "Si 0.660 5.864 52.518", "Si 1.732 6.187 39.171", "Si 4.851 2.526 41.655", "Si 6.734 0.094 45.496", "Si 2.436 6.899 43.006", "Si 6.313 5.529 50.449", "Si 1.972 1.743 41.945", "Si 6.173 2.359 39.040", "Si 1.315 1.490 39.092", "Si 4.184 5.548 41.009", "Si 0.054 6.861 48.315", "H 1.034 1.482 53.723", "H 5.145 3.003 53.045", "H 1.519 4.835 53.103", "H 4.683 6.057 53.972", "O 4.039 5.378 36.427", "O 4.708 2.321 48.396", "O 1.001 2.509 42.966", "O 2.766 7.612 44.426", "O 5.098 1.906 40.167", "O 1.901 7.778 39.164", "O 7.468 1.389 39.024", "O 3.063 1.418 46.561", "O 4.562 4.099 41.572", "O 1.631 0.167 42.064", "O 6.657 3.825 39.481", "O 3.533 1.891 42.335", "O 3.132 6.557 46.766", "O 2.909 5.482 40.013", "O 7.140 4.102 44.085", "O 6.420 5.750 37.715", "O 1.705 5.602 37.657", "O 1.447 5.625 43.167", "O 5.130 0.078 45.617", "O 5.560 2.464 37.540", "O 7.171 6.200 53.504", "O 1.528 7.214 52.289", "O 1.262 4.990 45.631", "O 7.203 1.520 44.879", "O 7.762 1.969 36.228", "O 5.601 0.539 53.247", "O 3.244 1.429 52.516", "O 1.742 2.283 40.434", "O 3.820 6.479 42.278", "O 2.106 2.337 48.902", "O 0.291 5.911 39.825", "O 5.562 4.152 50.108", "O 0.980 1.830 51.240", "O 6.484 6.354 49.066", "O 0.832 0.117 49.274", "O 1.979 2.207 37.786", "O 0.016 5.314 51.118", "O 6.137 2.203 42.572", "O 7.224 6.662 44.536", "O 5.406 6.317 51.535", "O 7.224 2.357 49.157", "O 7.420 7.620 46.943", "O 3.071 4.005 47.214", "O 1.062 5.612 48.094", "O 5.481 6.092 40.211", "O 5.315 1.674 50.882", "Cl 4.339 7.756 37.872"]}, "notes_on_the_results": {"warnings": ["At the interface r²SCAN puts Cl 0.26 eV lower in place of O, so the main values aren't those of its lowest site.", "In r²SCAN a site at the interface is only 0.03 eV over the interface's lowest and gives a shift of −0.02 eV, so the shift hangs on which is taken.", "HSE06 puts another of the sites 0.11 eV under r²SCAN's lowest, which the main values keep.", "The doped cell has a partly filled band. So its step includes the band bending in Si₀.₇₅Ge₀.₂₅ by any carriers that balance the dopant's charge, and isn't a change in the band offset.", "In r²SCAN the segregation energy from Si₀.₇₅Ge₀.₂₅ changes by +0.21 eV at the lower density, so the main value isn't a lone dopant's."]}, "run_times": ["r²SCAN relaxation in our DFT code, 74 runs (168 to 337 atoms): 110 to 2,272 s each on 16 vCPUs (AMD EPYC, Intel Xeon).", "search of the dopant's sites with the learned potential PET-MAD (168 atoms): 696 s on 16 vCPUs (Intel Xeon).", "r²SCAN single point in our DFT code, 21 runs (2 to 336 atoms): 8 to 289 s each on 16 vCPUs (AMD EPYC).", "run in our DFT code that needed a larger machine (169 atoms): 750 s on 16 vCPUs (AMD EPYC).", "r²SCAN relaxation in our DFT code (169 atoms): 355 s on 32 vCPUs (AMD EPYC).", "r²SCAN single point in our DFT code, 11 runs (168 to 337 atoms): 259 to 408 s each on 32 vCPUs (AMD EPYC).", "HSE06 single point in our DFT code, 5 runs (168 to 169 atoms): 154 to 231 s each on 32 vCPUs (AMD EPYC).", "HSE06 single point in our DFT code, 5 runs (2 to 169 atoms): 9 to 175 s each on 16 vCPUs (AMD EPYC).", "HSE06 single point in our DFT code, 2 runs (168 to 169 atoms): 450 to 456 s each on 60 vCPUs (Intel Xeon).", "r²SCAN band edges of a bulk crystal in our DFT code, 2 runs (8 atoms): 6 to 10 s each on 16 vCPUs (AMD EPYC).", "HSE06 band edges of a bulk crystal in our DFT code (8 atoms): 12 s on 16 vCPUs (AMD EPYC)."]}